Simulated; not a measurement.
{"formula": "La6GeSi2Br3", "space_group": "C2/m", "property": "Bader charges", "method": {"name": "r²SCAN+rVV10, with Bader's analysis of the density", "program": "our DFT code", "known_error": "In our tests on over 100 crystals, our DFT code's and VASP's mean charges of an element differed by 0.01 e in the median, and by about 0.3 e at most, in perchlorates, where our DFT code's match a calculation with all the electrons."}, "notes": ["A Bader charge is not an oxidation state: in a salt it's usually smaller, and in an alloy it also counts how the atoms share the space.", "Our own script averages the atoms' charges, and gives any maximum of the density on a bond between two like atoms of a non-metal or metalloid to those atoms.", "Electrons between the atoms, as in an electride, count as an atom's unless the density has a maximum there."], "values": {"mean_charges_e": {"La": 1.45, "Ge": -1.96, "Si": -1.99, "Br": -0.92}, "mean_basin_volumes_Å3": {"La": 25.2, "Ge": 36.4, "Si": 35.9, "Br": 34.4}}, "structure": {"cell": {"a": 19.276, "b": 4.387, "c": 8.85, "beta": 104.06}, "sites": [["La", "4i", 0.1611, 0, 0.1025], ["La", "4i", 0.1735, 0, 0.567], ["La", "4i", 0.4925, 0, 0.7644], ["Ge", "2a", 0, 0, 0], ["Si", "4i", 0.3334, 0, 0.6664], ["Br", "2c", 0, 0, 0.5], ["Br", "4i", 0.3339, 0, 0.1662]], "relaxed_in": "r²SCAN+rVV10", "starting_structure": "a calculated one from the Alexandria database"}, "ground_state": {"method": "r²SCAN+rVV10", "program": "our DFT code", "energy_above_hull_meV_per_atom": 0, "magnetic_order": "none"}, "run_times": {"this_property": ["Our DFT code, r²SCAN+rVV10 single point with Bader charges (12 atoms, 288 k-points): 40 s on 16 vCPUs (Intel Xeon)."]}}